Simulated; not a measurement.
{"series": "on bare Ru(0001): WF₆ loses one F after another, the first as it arrives from the gas", "what_changes": "the number of ligands already lost", "about": "These values are gathered from the members' own records, and the series may have further members that aren't given here. A pair of members is compared in the methods that have both. The methods disagree on it if two put it in opposite orders, each by more than any stated margin, and it's otherwise too close to tell if one is within that margin. Signs are counted likewise. A percentage is null where the mean size is within the margin. Agreement between methods doesn't show that they're right.", "quantities": [{"quantity": "the barrier from the lowest earlier minimum on the surface to the saddle, in eV", "methods_and_checks": [{"for": ["0"], "about": "Plane-wave PAW DFT on slabs in the DFT code, with no zero-point terms. A learned potential proposed the structures, r²SCAN+rVV10 converged them, and any other method is a single point on those. This sort of step missed our check against measurements. Against 10 barriers from the gas to the dissociation of H₂, CH₄ and NH₃ on elemental metals, derived from experiments, r²SCAN+rVV10 was off by 0.34 eV on average (55% of their mean size), and too low in 9. Of 24 differences over 0.3 eV between those cases, r²SCAN+rVV10 had the right sign in 24, and was off by 0.26 eV (35%) on average. Most of the references are for a rigid face, where ours relaxes. That of H₂ on Ru is on the way in from the gas, where ours is a later saddle. No precursor was checked. RPBE has no dispersion term, so can put a state that dispersion binds, as it does a large adsorbed molecule, far too high. The methods' agreement is therefore also counted without it."}, {"for": ["1", "2"], "about": "Plane-wave PAW DFT on slabs in the DFT code, with no zero-point terms. A learned potential proposed the structures, r²SCAN+rVV10 converged them, and any other method is a single point on those. This sort of step hasn't been checked against measurements. Where 17 of our saddles' energies from the gas were set against experiments, mostly for small molecules on silicon and metals, r²SCAN+rVV10 was off by 0.38 eV on average (70% of their mean size), and too low in 16. On the same structures the error was 0.30 eV (55%) in rev-vdW-DF2, 0.28 eV (51%) in RPBE. RPBE has no dispersion term, so can put a state that dispersion binds, as it does a large adsorbed molecule, far too high. The methods' agreement is therefore also counted without it."}], "members": [{"member": "0", "note": "Only a later part of the step has a saddle."}, {"member": "1", "r²SCAN+rVV10": 0.22, "rev-vdW-DF2": 0.14, "RPBE": -0.06}, {"member": "2", "r²SCAN+rVV10": 1.08, "rev-vdW-DF2": 1.08, "RPBE": 1.23}], "agreement": {"margin": 0.03, "all methods but RPBE": {"on_each_member's_sign": {"agree": 2, "disagree": 0}, "on_each_pair's_order": {"agree": 1, "disagree": 0}}, "all methods": {"on_each_member's_sign": {"agree": 1, "disagree": 1}, "on_each_pair's_order": {"agree": 1, "disagree": 0}}, "rev-vdW-DF2 against r²SCAN+rVV10": {"on_each_member's_sign": {"agree": 2, "disagree": 0}, "on_each_pair's_order": {"agree": 1, "disagree": 0}, "mean_difference": -0.04, "mean_absolute_difference_as_percent_of_the_mean_size": 6.2, "mean_absolute_difference_in_changes_between_members_as_percent_of_their_mean_size": 9.3}, "RPBE against r²SCAN+rVV10": {"on_each_member's_sign": {"agree": 1, "disagree": 1}, "on_each_pair's_order": {"agree": 1, "disagree": 0}, "mean_difference": -0.065, "mean_absolute_difference_as_percent_of_the_mean_size": 33.1, "mean_absolute_difference_in_changes_between_members_as_percent_of_their_mean_size": 50.0}}}, {"quantity": "the largest rise on the whole way from the reactants to the products, any desorption included, in eV", "methods_and_checks": [{"for": ["0"], "about": "Plane-wave PAW DFT on slabs in the DFT code, with no zero-point terms. A learned potential proposed the structures, r²SCAN+rVV10 converged them, and any other method is a single point on those. This sort of step missed our check against measurements. Against 10 barriers from the gas to the dissociation of H₂, CH₄ and NH₃ on elemental metals, derived from experiments, r²SCAN+rVV10 was off by 0.34 eV on average (55% of their mean size), and too low in 9. Of 24 differences over 0.3 eV between those cases, r²SCAN+rVV10 had the right sign in 24, and was off by 0.26 eV (35%) on average. Most of the references are for a rigid face, where ours relaxes. That of H₂ on Ru is on the way in from the gas, where ours is a later saddle. No precursor was checked. RPBE has no dispersion term, so can put a state that dispersion binds, as it does a large adsorbed molecule, far too high. The methods' agreement is therefore also counted without it."}, {"for": ["1", "2"], "about": "Plane-wave PAW DFT on slabs in the DFT code, with no zero-point terms. A learned potential proposed the structures, r²SCAN+rVV10 converged them, and any other method is a single point on those. This sort of step hasn't been checked against measurements. Where 17 of our saddles' energies from the gas were set against experiments, mostly for small molecules on silicon and metals, r²SCAN+rVV10 was off by 0.38 eV on average (70% of their mean size), and too low in 16. On the same structures the error was 0.30 eV (55%) in rev-vdW-DF2, 0.28 eV (51%) in RPBE. RPBE has no dispersion term, so can put a state that dispersion binds, as it does a large adsorbed molecule, far too high. The methods' agreement is therefore also counted without it."}], "members": [{"member": "0", "note": "Only a later part of the step has a saddle."}, {"member": "1", "r²SCAN+rVV10": 0.22, "rev-vdW-DF2": 0.14, "RPBE": 0.0}, {"member": "2", "r²SCAN+rVV10": 1.08, "rev-vdW-DF2": 1.08, "RPBE": 1.23}], "agreement": {"margin": 0.03, "all methods but RPBE": {"on_each_member's_sign": {"agree": 2, "disagree": 0}, "on_each_pair's_order": {"agree": 1, "disagree": 0}}, "all methods": {"on_each_member's_sign": {"agree": 1, "disagree": 0, "too_close_to_tell": 1}, "on_each_pair's_order": {"agree": 1, "disagree": 0}}, "rev-vdW-DF2 against r²SCAN+rVV10": {"on_each_member's_sign": {"agree": 2, "disagree": 0}, "on_each_pair's_order": {"agree": 1, "disagree": 0}, "mean_difference": -0.04, "mean_absolute_difference_as_percent_of_the_mean_size": 6.2, "mean_absolute_difference_in_changes_between_members_as_percent_of_their_mean_size": 9.3}, "RPBE against r²SCAN+rVV10": {"on_each_member's_sign": {"agree": 1, "disagree": 0, "too_close_to_tell": 1}, "on_each_pair's_order": {"agree": 1, "disagree": 0}, "mean_difference": -0.035, "mean_absolute_difference_as_percent_of_the_mean_size": 28.5, "mean_absolute_difference_in_changes_between_members_as_percent_of_their_mean_size": 43.0}}}, {"quantity": "the reaction energy, in eV", "methods_and_checks": [{"for": ["0"], "about": "Plane-wave PAW DFT on slabs in the DFT code, with no zero-point terms. A learned potential proposed the structures, r²SCAN+rVV10 converged them, and any other method is a single point on those. This sort of step missed our check against measurements. Against 10 barriers from the gas to the dissociation of H₂, CH₄ and NH₃ on elemental metals, derived from experiments, r²SCAN+rVV10 was off by 0.34 eV on average (55% of their mean size), and too low in 9. Of 24 differences over 0.3 eV between those cases, r²SCAN+rVV10 had the right sign in 24, and was off by 0.26 eV (35%) on average. Most of the references are for a rigid face, where ours relaxes. That of H₂ on Ru is on the way in from the gas, where ours is a later saddle. No precursor was checked. RPBE has no dispersion term, so can put a state that dispersion binds, as it does a large adsorbed molecule, far too high. The methods' agreement is therefore also counted without it."}, {"for": ["1", "2"], "about": "Plane-wave PAW DFT on slabs in the DFT code, with no zero-point terms. A learned potential proposed the structures, r²SCAN+rVV10 converged them, and any other method is a single point on those. This sort of step hasn't been checked against measurements. Where 17 of our saddles' energies from the gas were set against experiments, mostly for small molecules on silicon and metals, r²SCAN+rVV10 was off by 0.38 eV on average (70% of their mean size), and too low in 16. On the same structures the error was 0.30 eV (55%) in rev-vdW-DF2, 0.28 eV (51%) in RPBE. RPBE has no dispersion term, so can put a state that dispersion binds, as it does a large adsorbed molecule, far too high. The methods' agreement is therefore also counted without it."}], "members": [{"member": "0", "note": "Its own record lists a doubt.", "r²SCAN+rVV10": -1.63, "rev-vdW-DF2": -0.9, "RPBE": 0.73}, {"member": "1", "r²SCAN+rVV10": -0.17, "rev-vdW-DF2": -0.23, "RPBE": -0.48}, {"member": "2", "r²SCAN+rVV10": 0.67, "rev-vdW-DF2": 0.7, "RPBE": 0.89}], "agreement": {"margin": 0.03, "all methods but RPBE": {"on_each_member's_sign": {"agree": 3, "disagree": 0}, "on_each_pair's_order": {"agree": 3, "disagree": 0}}, "all methods": {"on_each_member's_sign": {"agree": 2, "disagree": 1}, "on_each_pair's_order": {"agree": 2, "disagree": 1}}, "rev-vdW-DF2 against r²SCAN+rVV10": {"on_each_member's_sign": {"agree": 3, "disagree": 0}, "on_each_pair's_order": {"agree": 3, "disagree": 0}, "mean_difference": 0.233, "mean_absolute_difference_as_percent_of_the_mean_size": 33.2, "mean_absolute_difference_in_changes_between_members_as_percent_of_their_mean_size": 34.3}, "RPBE against r²SCAN+rVV10": {"on_each_member's_sign": {"agree": 2, "disagree": 1}, "on_each_pair's_order": {"agree": 2, "disagree": 1}, "mean_difference": 0.757, "mean_absolute_difference_as_percent_of_the_mean_size": 117.0, "mean_absolute_difference_in_changes_between_members_as_percent_of_their_mean_size": 116.1}}}]}